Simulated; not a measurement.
{"formula": "NiAsTe4", "space_group": "P2/m", "property": "optical response and colour of a metal", "method": {"name": "r²SCAN+rVV10", "program": "dft", "known_error": "In our tests on 21 metals, its reflectance near 633 nm missed the measured one by 4 percentage points in the median, but by 19 to 28 in copper, TiN and AuAl₂, and in an earlier test by 38 in VN."}, "notes": ["The spectrum is that of independent particles, without local fields or spin–orbit coupling. The free electrons' damping isn't calculated, but taken as 0.1 eV. The transitions between bands are smeared by 0.1 eV, and their lifetimes, which would smooth peaks and dips, are left out.", "A reflectance is a flat surface's at normal incidence, and the colour is that of its mirror reflection in daylight. They and ε are means over polarisations. The film is free-standing and has that mean ε, and the sunlight is AM1.5G. The sphere is far smaller than the wavelength, and a value for a range is a mean over photon energy. The dip is the lowest clear local minimum from 390 to 750 nm, and its place is only rough.", "Local fields would change ε most for light polarised perpendicular to its layers.", "The lowest plasmon is taken as the first energy at which ε₁ rises through zero with an ε₂ under 2, or under 5 if that zero is sharp. The strongest peak of energy loss can lie far higher. Over 8 eV ε₁ often grazes zero, so the plasmon can be many eV wide, and another zero could have counted. Its energy hasn't been tested against measurement."], "values": {"unscreened_plasma_energy_of_free_electrons_eV": 3.32, "least_unscreened_plasma_energy_over_polarisations_eV": 3.19, "polarisation_of_plasmon_and_onset": "none, as they are those of the mean ε", "lowest_plasmon_eV": 17.99, "interband_onset_eV": null, "reflectance_percent": {"450 nm": 59, "550 nm": 52, "633 nm": 52, "650 nm": 54}, "permittivity_at_633_nm": {"ε1": 1.4, "ε2": 19}, "dip_in_reflectance": {"wavelength_nm": 600, "reflectance_percent": 49}, "interband_ε2": {"0.5 eV": 52, "0.75 eV": 47, "1 eV": 36, "1.25 eV": 33, "1.5 eV": 26, "2 eV": 18, "3 eV": 16, "5 eV": 4.4}, "colour_CIELAB": {"L*": 77, "a*": 0, "b*": -6, "C*": 6}, "sunlight_absorbed_by_an_opaque_piece_percent": 42, "daylight_through_a_10_nm_film_percent": 21, "width_of_hyperbolic_range_eV": 0.0, "absorption_of_a_small_sphere_in_water_um2_per_um3": {"400 to 700 nm": 13, "700 to 1350 nm": 4.8}, "mean_interband_ε2_from_800_to_2500_nm": 38}, "structure": {"cell": {"a": 6.521, "b": 3.838, "c": 6.615, "beta": 109.41}, "sites": [["Ni", "1a", 0, 0, 0], ["As", "1f", 0, 0.5, 0.5], ["Te", "2m", 0.2637, 0, 0.7797], ["Te", "2n", 0.2388, 0.5, 0.2178]], "relaxed_in": "r²SCAN+rVV10", "starting_structure": "a calculated one from the Alexandria database"}, "ground_state": {"method": "r²SCAN+rVV10", "program": "dft", "energy_above_hull_meV_per_atom": 100, "magnetic_order": "none"}, "notes_on_the_results": {"notes": ["The free electrons' plasma energy is 3.32 eV (3.4 along b, 3.4 at 47° from c and 3.2 at 28° from a). The mean ε₁ first rises through zero at 0.60 eV, but with an ε₂ of 54 that is too damped to count as a plasmon. The lowest zero that is sharp, or has little loss, is the plasmon at 17.99 eV.", "Up to 8 eV, the mean ε₂ of the transitions between bands has a local peak of 25 at 2.5 eV. It is already over 1 at 0.3 eV, the lowest energy that is looked at, so no onset is given. A clear window, in which it stays under 1 just above the plasmon, is looked for only where the plasmon lies under 5 eV.", "At 633 nm, by axis, ε is −1.6 + 17i nearly perpendicular to the bc plane, −0.15 + 17i along b and 6.1 + 21i at 8° from c. Depending on the polarisation, the reflectance runs from 51 to 53%, a contrast of 2 points.", "The absorption of a small sphere of it in water has no strong, clear peak between 0.5 and 5 eV, but rises to 120 μm² per μm³ by 5 eV. The sphere's plasmon needs ε₁ near −3.5 and a small ε₂.", "From 0.43 eV to 1.59 eV, ε₁ is negative for one polarisation and positive for another, and that is the widest of several such stretches. But to count as hyperbolic it has to be larger in size than ε₂ in both, and no such range is 0.05 eV wide. Within that stretch it comes nearest at 0.53 eV, where ε is −19 + 66i along b and 13 + 54i at 27° from a."]}, "run_times": {"this_property": ["r²SCAN+rVV10 single point with independent-particle optics (6 atoms, 384 k-points, 192-point k-mesh for the optics, 99 bands, k·p interpolation between the k-points): 79 s on 4 vCPUs (AMD EPYC)."]}}